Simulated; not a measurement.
{"formula": "EuCrTeO6", "space_group": "P-31c", "property": "refractive index and optical absorption", "method": {"name": "r²SCAN by independent particles, moved to HSE06's gap, without excitons, local fields, phonons or spin–orbit coupling", "program": "dft"}, "notes": ["HSE06 can hold up moments and open a false gap in a compound that is really a metal, as many with one d electron or a mixed valence are.", "The remaining notes are on the crystal's structure and ground state.", "r²SCAN puts Eu's filled 4f levels too high, which narrows the gap of a compound of divalent Eu or closes it, and its volume can be 5% too small. It also binds trivalent Eu too weakly, by about 0.6 eV for each Eu atom beyond its usual error, in our test against measurement.", "Beside the open 4f shell of trivalent Ce, Eu or Yb, the gap in r²SCAN usually opens at the 4f levels, and was 4 to 8 times too narrow in our tests on five oxides.", "r²SCAN can choose the wrong magnetic order, or give one to a crystal that really has none."], "caution": "Some of these results are doubtful; see the notes after them.", "values": {"refractive_index_at_589_nm": null, "onset_of_direct_absorption_at_1_per_μm_eV": null}, "structure": {"cell": {"a": 5.128, "c": 10.121}, "sites": [["Eu", "2b", 0, 0, 0], ["Cr", "2c", "1/3", "2/3", 0.25], ["Te", "2d", "2/3", "1/3", 0.25], ["O", "12i", 0.0053, 0.3721, 0.6438]], "relaxed_in": "r²SCAN", "starting_structure": "a calculated one from the Materials Project"}, "ground_state": {"method": "r²SCAN", "program": "dft", "energy_above_hull_meV_per_atom": 0, "magnetic_order": "ferromagnetic", "kind_of_order_is_decided_in_this_method": false}, "notes_on_the_results": {"notes": ["The unshifted direct gap is under 0.15 eV. The dipoles grow as one over that gap, and a shift doesn't shrink them, so the absorption near the edge can be far too high. So none of the figures in these notes is given as a value.", "Optical spectrum by independent particles, in the DFT code with r²SCAN, without excitons, local fields, phonons or spin–orbit coupling. Every transition is moved up by 1.72 eV, which makes the least direct gap 1.81 eV, as in HSE06. The band gap in HSE06 is 1.79 eV, and without phonons nothing is absorbed between the two.", "The transition across r²SCAN's least direct gap, at L, is forbidden or nearly so: its Kane energy 2|p|²/m is under 0.01 eV. No transition at that point up to 3.0 eV higher has a mean Kane energy of 1 eV. But absorption is strong just above that gap, from transitions at other k-points, so this one doesn't describe the edge, which is given no Kane energy.", "Averaged over polarisations, absorption reaches 1 per μm (10⁴ cm⁻¹) at 1.81 eV, which is 0.02 eV above the band gap of 1.79 eV, and 10 per μm at 1.81 eV. At 589 nm (2.10 eV) it is 70 per μm.", "Up to 9 eV, the mean ε₂ has peaks of 19 at 2.0 eV, 1.1 at 5.6 eV and 5.0 at 8.0 eV.", "With the ions held, the mean permittivity is 6.33 in the static limit, for a long-wave index of 2.52 and a birefringence of 0.510. At 589 nm the mean refractive index is 2.33 (2.76 across c and 1.58 along c), with a birefringence of 1.126. That photon's energy lies above the direct gap, so the index there is the real part of a complex one, and can change fast with the wavelength. The mean index doesn't rise from 656 nm to 486, where it is 4.50 and 0.58, so it has no Abbe number.", "Sunlight (AM1.5G) offers 20.0 mA/cm² above the band gap of 1.79 eV, of which a film 500 nm thick on a mirror, with no reflection at its front, absorbs 17.6. With only the radiative loss of a perfect absorber with that gap, the film's efficiency would be 24.0%.", "The shift exceeds the gap that it corrects, so the strength of the absorption near the edge is uncertain. In a magnet one shift for all transitions is crude, and those within an ion's own shell, which colour many such crystals, are missing. Its magnetic order, with its orbitals, has less symmetry than the given structure, and so adds to any difference between polarisations. Domains, or warmth, would average that part out. If p, d or f levels of Te form a band edge, spin–orbit coupling mixes them, which can brighten a weak or forbidden transition, though not one that parity forbids. r²SCAN misplaces the f levels of Eu, so the transitions from or to them are unreliable.", "The order of its spins splits polarisations that the given structure makes alike, so the spread of the onsets is unsure, and the birefringence may owe something to that order.", "The remaining notes are on the crystal's structure and ground state.", "Learned potentials relaxed some other structures of this formula and put them higher, and DFT didn't calculate them, so one may still be lower.", "Its Eu has a moment of about 6 μB, which marks it as trivalent, or nearly so. The real trivalent ion has no moment in its ground state, since its orbital moment, which is left out here, cancels its spin. r²SCAN also puts its one empty majority-spin 4f level at or just above the Fermi level, which closes any real gap or makes it far too narrow.", "The magnetic order is undecided, since the lowest states are too close to rank with confidence.", "A distortion to a lower symmetry strains the crystal by up to 0.3%, which is averaged out in the structure that is given."], "on_the_method": {"known_error": "Our tests don't cover a spectrum that fails its checks."}}, "run_times": {"this_property": ["HSE06 single point with band energies (18 atoms, 30 k-points, bands at 11 k-points, spin-polarised): 95 s on 16 vCPUs (AMD EPYC).", "r²SCAN single point with independent-particle optics, with its SCF unconverged, 2 runs (18 atoms, 384 k-points, spin-polarised): 5.0 min (1 k-point for the optics, 55 empty bands) and 9.5 min (86 empty bands) on 16 vCPUs (AMD EPYC).", "r²SCAN single point with independent-particle optics, 2 runs (18 atoms, 384 k-points, spin-polarised): 4.9 min (1 k-point for the optics, 55 empty bands) and 21 min (86 empty bands) on 32 vCPUs (AMD EPYC).", "Together these used 18 vCPU-hours."]}}